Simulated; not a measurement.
{"material": "amorphous SiO₂/largely crystalline HfO₂ with an oxide layer of 75% Al and 25% Lu", "family": "dipole layers between amorphous silica and largely crystalline hafnia", "design": {"dopant": "Al", "codopant": "Lu", "share": 25}, "added_cations_1e14_per_cm2": {"Al": 5.44, "Lu": 1.81}, "method": "Learned potentials made this structure. NEP89 quenched the two films, and PET-MAD relaxed them, and then, with every mass set to 25 u, melted the middle of the stack at 5000 K, held it at 3200 K for 4.5 ps, cooled it to 1400 K in 9 ps and then to 100 K, and relaxed it. r²SCAN at 500 eV (PAW, Γ point, dipole correction) then relaxed it for up to 12 steps, towards 0.12 eV/Å. Atoms tagged 0 stayed where the potentials put them, and those tagged 2 moved as one body. The undoped stacks' and crystalline oxides' values were calculated beforehand in the DFT code, with the same PAW files. A threshold shift is the vacuum step of a blank, which is the same stack with a layer of HfO₂, less this stack's.", "check_against_measurements": "This method missed its check: for six elements, differences between mean shifts were 0.32 V off, where 0.25 was allowed and predicting no change gives 0.44. That supports a large change's direction, and not its size. The other quantities are unchecked. Measured with Al alone, in other stacks: +40 mV for each 10¹⁴/cm² (Suarez-Segovia et al., IEEE Electron Device Letters), and +0.12 V for 0.56 nm of its oxide (Zheng et al., IEEE Transactions on Electron Devices, 2022). No measured shift was compared for Lu.", "limits": "There is no silicon channel, gate metal or fixed charge, and the layer was put at the interface by hand. The potentials have no explicit long-range electrostatics. PET-MAD's energies favour large dipoles more than r²SCAN's do, so it probably exaggerates differences between layers. The slab's free faces can set its gap. The melt's height is fixed by an assumed volume for each oxide, which the added thickness mostly repeats.", "note": "This is one small glass. Its step scatters from glass to glass by 0.6 to 1.2 V, depending on the layer, so only the mean of many is a prediction. A state's shares are as the DFT code divides it among the atoms, and another division would give other shares.", "zero_of_the_shifts": "The blank only adds HfO₂ to HfO₂, which should shift nothing, yet its vacuum step lies 0.26 ± 0.05 V from that of the stack with no layer, for an unknown cause. So the zero of these shifts is unsure by about that much, and those from the blank were mostly more negative than the measured ones. This layer's mean shift is negative from the blank and positive from the stack with no layer, so the calculation doesn't show which way it moves a threshold.", "threshold_shift_of_all_cells_V": {"mean": -0.041, "standard_error": 0.077, "cells": 127, "mean_from_the_stack_with_no_layer": 0.223}, "r2SCAN": {"vacuum_step_hafnia_less_silica_eV": -1.568, "slab_gap_eV": 4.109, "highest_filled_state_shares": {"O": 0.9, "Si": 0.01, "Hf": 0.03, "Al": 0.01, "Lu": 0.06}, "lowest_empty_state_shares": {"O": 0.39, "Si": 0.0, "Hf": 0.6, "Al": 0.01, "Lu": 0.0}, "threshold_shift_V": -0.134, "largest_force_left_eV_per_angstrom": 0.103, "dopants": {"Al": {"effective_coordination_number": 4.08, "oxygen_bond_angstrom": 1.79, "share_of_its_oxygens_on_Si": 0.18, "share_of_its_oxygens_on_Hf": 0.77}, "Lu": {"effective_coordination_number": 5.03, "oxygen_bond_angstrom": 2.191, "share_of_its_oxygens_on_Si": 0.4, "share_of_its_oxygens_on_Hf": 0.5}}, "Si_O_Si_bridges": 45, "oxygens_on_one_Si": 6, "O_O_bonds": 0}, "structure_from_the_learned_potentials": {"cell_angstrom": [10.5, 10.5, 28.0], "elements": "O O O O O Si Si Si Si O Si Si O O O O O O O O Si Si O O Si Si O O O O Si O O Si Si O O Si O O Si Si Si Si O Si O O O O O O Si Si O O O Si O O O O O Si O O O O O Si O O Hf O Hf Hf Hf Hf O O O O O O O O O O O Hf O O O O O O O O O O O O O O Hf Hf Hf O O O O O Hf Hf Hf O O O O O Hf Hf Hf Hf Hf Hf O Hf O Hf Hf O O O O O Hf Hf O O Hf O O O O Al Al Al O O Lu O O Lu Al O O O Al O O O O Al", "tags": "01101001111001001110010101100011110000111111101110000111000000000011100122111121112121122122212112121221121221212121121212212222112211112122211211111111111111111111", "positions_angstrom": [[1.5, 6.109, 8.359], [9.581, 10.267, 12.367], [0.072, 7.901, 12.757], [9.453, 1.032, 5.032], [0.141, 5.598, 11.473], [4.208, 8.184, 6.037], [9.647, 2.476, 5.827], [6.712, 5.197, 12.098], [0.697, 7.17, 11.504], [3.432, 9.261, 10.008], [7.419, 3.953, 9.376], [3.072, 6.487, 8.226], [7.533, 4.379, 7.728], [7.677, 4.306, 12.966], [8.498, 3.562, 5.414], [2.8, 2.696, 7.351], [2.256, 1.543, 9.662], [0.933, 3.763, 9.813], [5.023, 8.035, 11.548], [9.347, 2.106, 7.39], [7.524, 4.675, 6.142], [10.141, 4.625, 10.228], [7.769, 8.031, 7.471], [3.191, 3.476, 11.2], [6.704, 9.218, 7.501], [0.114, 6.839, 8.684], [7.027, 6.754, 12.304], [3.265, 4.152, 5.267], [8.193, 6.123, 5.758], [9.105, 8.671, 5.231], [1.798, 2.719, 10.703], [5.536, 2.544, 12.06], [9.136, 0.335, 9.573], [6.297, 1.681, 10.932], [9.963, 10.041, 5.544], [0.976, 9.902, 5.024], [5.645, 8.907, 6.316], [2.952, 1.328, 8.216], [5.386, 0.369, 10.768], [0.875, 2.231, 11.901], [6.579, 8.294, 12.037], [3.63, 7.82, 10.772], [8.613, 10.325, 11.047], [4.218, 3.396, 12.441], [9.608, 5.668, 9.109], [2.338, 2.895, 5.795], [7.647, 1.077, 11.625], [3.759, 6.645, 9.672], [6.612, 4.922, 10.463], [3.351, 7.867, 7.39], [0.69, 3.065, 5.662], [9.98, 10.101, 7.166], [4.397, 5.188, 5.905], [4.748, 10.077, 9.528], [5.831, 9.094, 8.86], [5.059, 4.875, 12.87], [5.934, 4.643, 5.702], [2.359, 10.478, 5.639], [3.961, 5.355, 7.473], [3.424, 9.337, 5.217], [2.252, 0.192, 7.271], [2.692, 1.472, 5.044], [4.458, 0.77, 8.48], [8.807, 7.499, 6.364], [10.143, 7.243, 7.227], [4.354, 6.725, 5.29], [0.304, 7.794, 9.996], [8.83, 3.664, 10.183], [6.632, 2.51, 9.568], [9.003, 0.622, 7.947], [7.481, 0.161, 7.518], [2.33, 7.386, 11.642], [4.0, 5.038, 22.547], [5.15, 3.288, 22.972], [2.363, 0.036, 15.625], [2.39, 3.589, 15.341], [9.286, 7.459, 16.203], [2.404, 7.267, 15.632], [10.4, 3.297, 22.976], [1.77, 10.346, 19.34], [1.558, 4.45, 17.074], [1.625, 2.997, 19.207], [2.708, 3.295, 22.923], [2.109, 9.034, 16.946], [5.47, 5.039, 21.158], [8.376, 6.236, 15.123], [9.378, 9.167, 17.665], [5.469, 8.54, 21.156], [10.396, 10.296, 22.971], [5.483, 0.071, 17.218], [7.954, 10.295, 22.921], [7.996, 8.544, 20.964], [5.471, 1.542, 21.153], [4.947, 6.837, 15.432], [2.705, 10.292, 22.918], [9.342, 3.29, 19.169], [1.679, 6.865, 19.371], [2.749, 1.547, 20.963], [4.006, 0.961, 18.234], [2.747, 8.546, 20.959], [9.144, 4.146, 16.858], [5.147, 10.291, 22.968], [5.145, 6.789, 22.971], [6.803, 3.415, 19.38], [7.957, 8.398, 18.839], [1.335, 10.297, 21.445], [2.737, 8.552, 18.789], [7.998, 5.043, 20.966], [10.396, 6.793, 22.972], [4.195, 4.073, 18.562], [7.953, 6.797, 22.922], [7.04, 10.349, 19.118], [6.589, 3.291, 21.446], [7.845, 1.782, 18.827], [1.338, 3.297, 21.448], [1.041, 0.545, 14.083], [9.054, 6.7, 18.183], [8.0, 1.546, 20.965], [9.408, 1.331, 17.465], [7.957, 3.294, 22.923], [2.567, 5.039, 18.729], [3.998, 8.54, 22.544], [9.248, 8.544, 22.549], [8.101, 4.966, 18.662], [6.584, 6.791, 21.447], [9.251, 5.043, 22.55], [2.704, 6.796, 22.914], [4.003, 1.541, 22.547], [3.362, 6.648, 17.559], [0.108, 3.001, 17.601], [6.586, 10.292, 21.446], [0.219, 8.546, 21.159], [0.587, 6.81, 15.934], [6.304, 2.027, 17.437], [1.97, 8.824, 14.442], [2.83, 5.52, 14.636], [9.252, 1.546, 22.55], [5.5, 6.925, 17.35], [0.221, 1.55, 21.16], [2.749, 5.041, 20.961], [1.334, 6.795, 21.443], [7.317, 0.161, 16.009], [0.628, 3.549, 14.416], [0.219, 5.045, 21.157], [6.984, 8.22, 17.074], [2.641, 1.424, 19.158], [4.611, 5.309, 14.667], [0.283, 9.419, 13.623], [4.305, 0.075, 15.626], [9.075, 2.035, 14.159], [7.832, 0.286, 13.911], [4.674, 8.767, 18.189], [7.676, 8.979, 10.956], [9.002, 4.274, 14.624], [0.218, 2.01, 13.501], [1.729, 1.861, 16.458], [6.504, 5.078, 17.36], [4.566, 3.962, 15.854], [8.979, 10.408, 16.505], [9.53, 9.438, 15.044], [3.423, 2.896, 13.728], [6.703, 6.775, 19.317], [6.624, 9.232, 13.307], [5.435, 3.61, 17.418]]}, "structure_after_r2SCAN": {"cell_angstrom": [10.5, 10.5, 28.0], "elements": "O O O O O Si Si Si Si O Si Si O O O O O O O O Si Si O O Si Si O O O O Si O O Si Si O O Si O O Si Si Si Si O Si O O O O O O Si Si O O O Si O O O O O Si O O O O O Si O O Hf O Hf Hf Hf Hf O O O O O O O O O O O Hf O O O O O O O O O O O O O O Hf Hf Hf O O O O O Hf Hf Hf O O O O O Hf Hf Hf Hf Hf Hf O Hf O Hf Hf O O O O O Hf Hf O O Hf O O O O Al Al Al O O Lu O O Lu Al O O O Al O O O O Al", "tags": "01101001111001001110010101100011110000111111101110000111000000000011100122111121112121122122212112121221121221212121121212212222112211112122211211111111111111111111", "positions_angstrom": [[1.5, 6.109, 8.359], [9.7, 10.334, 12.21], [0.163, 7.981, 12.71], [9.453, 1.032, 5.032], [0.166, 5.604, 11.46], [4.208, 8.184, 6.037], [9.647, 2.476, 5.827], [6.743, 5.251, 11.924], [0.745, 7.179, 11.479], [3.442, 9.266, 10.022], [7.469, 3.927, 9.32], [3.072, 6.487, 8.226], [7.533, 4.379, 7.728], [7.663, 4.357, 12.832], [8.498, 3.562, 5.414], [2.8, 2.696, 7.351], [2.243, 1.559, 9.646], [0.961, 3.855, 9.655], [5.062, 8.072, 11.556], [9.347, 2.106, 7.39], [7.524, 4.675, 6.142], [10.163, 4.646, 10.189], [7.769, 8.031, 7.471], [3.258, 3.584, 10.987], [6.704, 9.218, 7.501], [0.124, 6.86, 8.681], [7.114, 6.791, 12.129], [3.265, 4.152, 5.267], [8.193, 6.123, 5.758], [9.105, 8.671, 5.231], [1.838, 2.842, 10.563], [5.585, 2.61, 11.915], [9.207, 0.374, 9.534], [6.338, 1.68, 10.848], [9.963, 10.041, 5.544], [0.976, 9.902, 5.024], [5.645, 8.907, 6.316], [2.952, 1.328, 8.216], [5.418, 0.371, 10.746], [0.894, 2.473, 11.779], [6.652, 8.338, 11.962], [3.674, 7.821, 10.766], [8.67, 10.348, 10.967], [4.277, 3.487, 12.231], [9.588, 5.722, 9.126], [2.338, 2.895, 5.795], [7.693, 1.096, 11.542], [3.804, 6.66, 9.652], [6.639, 4.937, 10.318], [3.351, 7.867, 7.39], [0.69, 3.065, 5.662], [9.98, 10.101, 7.166], [4.397, 5.188, 5.905], [4.753, 10.074, 9.521], [5.827, 9.084, 8.854], [5.105, 4.978, 12.602], [5.934, 4.643, 5.702], [2.359, 10.478, 5.639], [3.961, 5.355, 7.473], [3.424, 9.337, 5.217], [2.252, 0.192, 7.271], [2.692, 1.472, 5.044], [4.458, 0.77, 8.48], [8.807, 7.499, 6.364], [10.143, 7.243, 7.227], [4.354, 6.725, 5.29], [0.346, 7.814, 9.983], [8.873, 3.656, 10.15], [6.7, 2.474, 9.478], [9.003, 0.622, 7.947], [7.481, 0.161, 7.518], [2.382, 7.338, 11.619], [4.272, 5.348, 22.148], [5.422, 3.597, 22.573], [2.688, 0.33, 15.226], [2.588, 3.847, 15.093], [9.528, 7.69, 15.872], [2.679, 7.553, 15.261], [10.672, 3.607, 22.577], [2.038, 10.649, 18.938], [1.751, 4.757, 16.763], [1.885, 3.305, 18.849], [2.98, 3.604, 22.524], [2.455, 9.36, 16.544], [5.743, 5.348, 20.759], [8.678, 6.456, 14.763], [9.695, 9.42, 17.411], [5.742, 8.85, 20.756], [10.669, 10.606, 22.572], [5.741, 0.376, 16.892], [8.227, 10.604, 22.522], [8.269, 8.854, 20.565], [5.744, 1.851, 20.754], [5.121, 7.094, 15.052], [2.978, 10.601, 22.519], [9.606, 3.582, 18.846], [1.927, 7.194, 18.978], [3.022, 1.856, 20.564], [4.307, 1.285, 17.911], [3.02, 8.855, 20.56], [9.31, 4.373, 16.561], [5.42, 10.6, 22.569], [5.417, 7.098, 22.572], [7.043, 3.707, 18.979], [8.201, 8.679, 18.46], [1.608, 10.606, 21.046], [3.015, 8.856, 18.4], [8.271, 5.352, 20.567], [10.668, 7.103, 22.573], [4.449, 4.427, 18.17], [8.226, 7.107, 22.522], [7.285, 10.647, 18.746], [6.861, 3.6, 21.047], [8.098, 2.074, 18.423], [1.611, 3.607, 21.048], [1.169, 0.747, 13.875], [9.308, 6.957, 17.854], [8.272, 1.856, 20.566], [9.724, 1.591, 17.162], [8.23, 3.604, 22.524], [2.815, 5.366, 18.37], [4.27, 8.849, 22.145], [9.521, 8.853, 22.15], [8.339, 5.247, 18.295], [6.857, 7.1, 21.048], [9.524, 5.353, 22.151], [2.976, 7.105, 22.515], [4.276, 1.85, 22.148], [3.622, 6.965, 17.203], [0.349, 3.286, 17.285], [6.859, 10.602, 21.047], [0.492, 8.855, 20.76], [0.882, 7.144, 15.672], [6.57, 2.346, 17.032], [2.25, 9.094, 14.05], [3.004, 5.737, 14.317], [9.524, 1.856, 22.151], [5.764, 7.198, 16.959], [0.494, 1.859, 20.761], [3.021, 5.35, 20.562], [1.606, 7.104, 21.044], [7.627, 0.39, 15.861], [0.748, 3.715, 14.313], [0.492, 5.354, 20.758], [7.311, 8.402, 16.657], [2.885, 1.73, 18.746], [4.779, 5.547, 14.35], [0.472, 9.588, 13.396], [4.64, 0.376, 15.251], [9.196, 2.172, 13.98], [7.966, 0.394, 13.757], [4.974, 9.053, 17.799], [7.72, 9.023, 10.854], [9.114, 4.451, 14.367], [0.336, 2.205, 13.381], [2.064, 2.095, 16.214], [6.747, 5.364, 16.949], [4.772, 4.201, 15.505], [9.32, 10.651, 16.25], [9.746, 9.631, 14.814], [3.474, 2.96, 13.504], [6.935, 7.056, 18.925], [6.777, 9.259, 13.239], [5.687, 3.903, 17.058]]}, "run_times": ["melt and quench of 2 cells with the learned potential PET-MAD, 64 runs (164 atoms): 2,126 to 6,002 s each on 4 vCPUs (AMD EPYC, Intel Xeon).", "r²SCAN relaxation, 128 runs (164 atoms): 113 to 1,000 s each on 16 vCPUs (AMD EPYC, Intel Xeon).", "HSE06 single point, 4 runs (164 atoms): 379 to 558 s each on 16 vCPUs (AMD EPYC)."]}